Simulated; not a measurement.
{"formula": "K3LiZr3S8", "space_group": "R-3m", "property": "Bader charges", "method": {"name": "r²SCAN, with Bader's analysis of the density", "program": "our DFT code", "known_error": "In our tests on over 100 crystals, our DFT code's and VASP's mean charges of an element differed by 0.01 e in the median, and by about 0.3 e at most, in perchlorates, where our DFT code's match a calculation with all the electrons."}, "notes": ["A Bader charge is not an oxidation state: in a salt it's usually smaller, and in an alloy it also counts how the atoms share the space.", "Our own script averages the atoms' charges, and gives any maximum of the density on a bond between two like atoms of a non-metal or metalloid to those atoms.", "The remaining notes are on the crystal's structure and ground state.", "The gap in r²SCAN is typically 20 to 30% too narrow, by our tests."], "structure": {"cell": {"a": 7.566, "c": 22.065}, "sites": [["K", "9d", 0.5, 0, 0.5], ["Li", "3a", 0, 0, 0], ["Zr", "9e", 0.5, 0, 0], ["S", "6c", 0, 0, 0.2669], ["S", "18h", 0.1598, 0.8402, 0.6034]], "relaxed_in": "r²SCAN", "starting_structure": "a calculated one from the Alexandria database"}, "values": {"mean_charges_e": {"K": 0.82, "Li": 0.9, "Zr": 2.22, "S": -1.25}, "mean_basin_volumes_Å3": {"K": 21.2, "Li": 3.7, "Zr": 12.6, "S": 31.9}}, "ground_state": {"method": "r²SCAN", "program": "our DFT code", "energy_above_hull_meV_per_atom": 28, "magnetic_order": "none"}, "run_times": {"this_property": ["Our DFT code, r²SCAN single point with Bader charges (15 atoms, 100 k-points): 33 s on 4 vCPUs (Intel Xeon)."]}}